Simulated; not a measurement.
{"formula": "Tc", "space_group": "P6_3/mmc", "property": "the elastic constants, and the bulk, shear and Young's moduli, in a hybrid", "method": {"name": "small strains in a hybrid, starting from the crystal as relaxed in PBE0", "program": "dft", "run_in": "PBE0", "as_run": ["The DFT code strained the relaxed crystal in PBE0. Its stresses are corrected for a coarse k-mesh by runs of r²SCAN. r²SCAN has next to no gap there, so that correction is rough. With unscreened exchange a metal's shear constants may be further off."], "in_general": "The crystal is strained slightly along each independent direction, in the hybrid that relaxed it and its own magnetic order. Each cell's atoms are relaxed on a coarse k-mesh, and r²SCAN's change of stress on a fine one corrects for that, except in a magnetic or correlated insulator, or where a strain nearly closes r²SCAN's gap. The moduli are Hill's means at 0 K. The DFT code relaxes the crystal and each strained cell's atoms, and gives the stresses. Our own scripts combine them and fit the constants.", "caveats": ["Those differ slightly, which adds to the error of any difference between the runs, and can by itself fail a check."]}, "caution": "Some of these results are doubtful; see the notes after them.", "values": {"bulk_modulus_in_GPa": 345, "shear_modulus_in_GPa": 139, "Young's_modulus_in_GPa": 367}, "structure": {"cell": {"a": 2.722, "c": 4.342}, "sites": [["Tc", "2c", "1/3", "2/3", 0.25]], "relaxed_in": "PBE0", "starting_structure": "a measured one from the Crystallography Open Database"}, "notes_on_the_results": {"notes": ["The DFT code strained the relaxed crystal in PBE0. Its stresses are corrected for a coarse k-mesh by runs of r²SCAN. r²SCAN has next to no gap there, so that correction is rough. With unscreened exchange a metal's shear constants may be further off.", "Elastic constants in GPa (atoms relaxed under strains of about 2%, x along a and y in the plane of a and b): C₁₁ = 577, C₁₂ = 255, C₁₃ = 197, C₃₃ = 659, C₄₄ = 93.1.", "A polycrystal, by Hill's mean: bulk modulus 345 GPa, shear modulus 139 GPa, Young's modulus 367 GPa, Poisson's ratio 0.32.", "A strain moves atoms by up to 0.08 Å, so a constant may depend on the strain's size.", "With 2,560 k-points on the coarse mesh in place of 1,764, the bulk and shear moduli are 347 and 141 GPa, and single strains' stiffnesses move by up to 3%.", "Held at the hybrid's lattice and not its own, and with its atoms relaxed, r²SCAN gives a bulk modulus of 347 GPa and a shear modulus of 142 GPa."], "on_the_method": {"caveats": ["With 2,560 k-points on the coarse mesh in place of 1,764, the bulk and shear moduli are 347 and 141 GPa, and single strains' stiffnesses move by up to 3%."]}}, "run_times": {"this_calculation": ["r²SCAN relaxation in a fixed cell for the elastic constants, 5 runs (2 atoms, 17,100 k-points): from 3 s (1 step) to 77 s (9 steps) on 16 vCPUs (AMD EPYC), summing to 2.5 min.", "PBE0 relaxation in a fixed cell for the elastic constants, 4 runs (2 atoms, 1,764 k-points): from 29 s (1 step) to 5.4 min (6 steps) on 16 vCPUs (AMD EPYC), summing to 12 min.", "r²SCAN single point for the elastic constants, 8 runs (2 atoms): from 3 s (1,764 k-points) to 21 s (2,560 k-points) on 4 vCPUs (AMD EPYC), summing to 1.7 min.", "r²SCAN single point for the elastic constants, 2 runs (2 atoms, 17,100 k-points): 6 to 18 s each on 4 vCPUs (AMD EPYC).", "r²SCAN single point for the elastic constants, 2 runs (2 atoms, 17,100 k-points): 8 to 12 s each on 16 vCPUs (AMD EPYC).", "PBE0 single point for the elastic constants, 4 runs (2 atoms, 2,560 k-points): 50 s to 3.5 min each on 16 vCPUs (AMD EPYC), summing to 9.3 min.", "Together these used 6.6 vCPU-hours."]}}